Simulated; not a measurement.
{"formula": "BaLa2ZnO5", "space_group": "I4/mcm", "property": "spin–orbit splittings at the band edges", "method": {"name": "r²SCAN with spin–orbit coupling", "program": "dft", "known_error": "In our tests on 11 semiconductors with no atom heavier than tellurium, r²SCAN's split-off energies were typically 5% under the measured ones (in Carrier and Wei, arXiv:cond-mat/0403409), while its gaps are usually too narrow, and its spin splittings have had only one test against measurement (Sakano et al., arXiv:1205.3005)."}, "notes": ["The bands, and so the gap, were made self-consistent with spin–orbit coupling, with no atom moved.", "The crystal has an inversion, which with time reversal keeps every level twofold, so no band's spins are split.", "Coordinates of k are in the reciprocal axes of the conventional cell.", "The remaining notes are on the crystal's structure and ground state.", "The gap in r²SCAN is typically 20 to 30% too narrow, by our tests."], "structure": {"cell": {"a": 6.905, "c": 11.587}, "sites": [["Ba", "4a", 0, 0, 0.25], ["La", "8h", 0.1748, 0.6748, 0], ["Zn", "4b", 0, 0.5, 0.25], ["O", "4c", 0, 0, 0], ["O", "16l", 0.1453, 0.6453, 0.3661]], "relaxed_in": "r²SCAN", "starting_structure": "a measured one from the Crystallography Open Database"}, "values": {"r²SCAN_gap_without_the_coupling_eV": 3.6, "r²SCAN_gap_with_the_coupling_eV": 3.56, "valence_top_at": "Γ", "conduction_bottom_at": "zone-boundary point k = (0, 0, 1)", "valence_spin_splitting_meV": 0, "valence_spin_splitting_coefficient_α_eV_Å": 0, "conduction_spin_splitting_meV": 0, "conduction_spin_splitting_coefficient_α_eV_Å": 0}, "measured": ["Measured: optical gap 4.7 eV (roughly, from a Tauc plot for an indirect gap, at an unstated temperature, by diffuse reflectance, on a powder)."], "ground_state": {"method": "r²SCAN", "program": "dft", "energy_above_hull_meV_per_atom": 0, "magnetic_order": "none"}, "notes_on_the_results": {"notes": ["Without the coupling, neither edge is a threefold level that lies clear of the other bands, so no split-off energy is given."]}, "run_times": {"this_property": ["r²SCAN+SOC single point with band energies (18 atoms, 32 k-points, with a search for the band edges): 78 s on 16 vCPUs (AMD EPYC)."]}}